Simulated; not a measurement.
{"formula": "Rb6GeCl8", "space_group": "R-3", "property": "refractive index and optical absorption", "method": {"name": "r²SCAN+rVV10 by independent particles, moved to HSE06's gap, without excitons, local fields, phonons or spin–orbit coupling", "program": "dft", "known_error": "In our tests on 54 crystals with direct gaps over 1.2 eV, it missed the refractive index measured below the gap by 3% on average, while Abbe numbers were about a quarter too high, and absorption near the edge was often only half the measured."}, "notes": ["The onsets rest on HSE06's gap, which is too narrow in such halides, and leave out excitons, which lower a real edge and so take back part of that error. In our tests on five, that gap lay from 1.5 eV under the measured edge of absorption to 0.3 above it.", "Coordinates of k are in the reciprocal axes of the conventional cell.", "The remaining notes are on the crystal's structure and ground state.", "The gap of a halide in r²SCAN+rVV10 is typically 25 to 35% too narrow, by our tests."], "structure": {"cell": {"a": 9.401, "c": 18.798}, "sites": [["Rb", "18f", 0.0182, 0.4065, 0.9187], ["Ge", "3a", 0, 0, 0], ["Cl", "6c", 0, 0, 0.3448], ["Cl", "18f", 0.0087, 0.2409, 0.0817]], "relaxed_in": "r²SCAN+rVV10", "starting_structure": "a calculated one from the Alexandria database"}, "values": {"refractive_index_at_long_wavelengths": 1.69, "electronic_permittivity": 2.85, "refractive_index_at_589_nm": 1.72, "birefringence_at_long_wavelengths": 0.001, "birefringence_at_589_nm": 0.001, "abbe_number": 29, "onset_of_direct_absorption_at_1_per_μm_eV": 5.11, "onset_above_band_gap_eV": 0.07, "onset_of_direct_absorption_at_10_per_μm_eV": 5.11, "direct_absorption_at_589_nm_per_μm": 0, "efficiency_of_an_ideal_solar_cell_0.5_μm_thick_by_direct_absorption_percent": 0.0}, "ground_state": {"method": "r²SCAN+rVV10", "program": "dft", "energy_above_hull_meV_per_atom": 39, "magnetic_order": "none"}, "notes_on_the_results": {"notes": ["Every transition is moved up by 0.68 eV, which makes the least direct gap 5.11 eV, as in HSE06. The band gap in HSE06 is 5.03 eV, and without phonons nothing is absorbed between the two.", "The transition across r²SCAN+rVV10's least direct gap, at the zone-boundary point k = (0.5, 0, 0.5), is allowed: its Kane energy 2|p|²/m is 1.32 eV, as a mean over polarisations (1.9 across c and 0.13 along c).", "Up to 12 eV, the mean ε₂, smoothed by 0.1 eV, has peaks of 5.2 at 5.3 eV, 6.5 at 7.1 eV and 3.2 at 9.7 eV."]}, "run_times": {"this_property": ["HSE06 single point with band energies (15 atoms, 16 k-points, bands at 4 k-points): 14 s on 16 vCPUs (AMD EPYC).", "r²SCAN+rVV10 single point with independent-particle optics (15 atoms, 50 k-points, 145 bands, k·p interpolation between the k-points): 80 s on 4 vCPUs (Intel Xeon).", "r²SCAN+rVV10 single point with independent-particle optics (15 atoms, 50 k-points, 1 k-point for the optics, 40 empty bands): 59 s on 4 vCPUs (Intel Xeon).", "Together these used 13 vCPU-minutes."]}}